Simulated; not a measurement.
{"series": "Na through openings in graphene", "what_changes": "the opening", "about": "These values are gathered from the members' own records, and the series may have further members that aren't given here. A pair of members is compared in the methods that have both. The methods disagree on it if two put it in opposite orders, each by more than any stated margin, and it's otherwise too close to tell if one is within that margin. Signs are counted likewise. A percentage is null where the mean size is within the margin. Agreement between methods doesn't show that they're right.", "quantities": [{"quantity": "the barrier for one neutral atom to pass through, from where it lands on the upper face (0 where it falls into the opening; a low one can hide a deep trap, as it leaves out the energy to get away), in eV", "methods_and_checks": ["Plane-wave PAW DFT in our DFT code, on a neutral, free-standing sheet. r²SCAN+rVV10 (in TaS₂ and NbS₂, rev-vdW-DF2) relaxed the minima and paths, which the learned potential PET-MAD-S 1.6 proposed, and the other functionals are single points at its structures. The barriers are unchecked, as we found no measured one for a metal's passage through a known opening. Against related measurements, mostly on supported sheets or bulk crystals, r²SCAN+rVV10 missed two of our marks. Taking a top under the free atom's energy plus 0.3 eV as passable, it gave 4 of 5 reported outcomes (3 of them inferred with DFT's help), but not the only one that was blocked, Au at bilayer silica. For K on graphene it gave a binding 46% (0.46 eV) stronger, and a height just over 7% lower, than those on graphite, against marks of 25% and 7%. It met our marks on 6 bond lengths in graphene's holes (1.2% off on average; 4 are EXAFS fits of N-doped carbon powders) and on adatoms' sites and magnetism (5 of 6 right, but not Co's site). The search can miss a lower path or minimum. A second one, with other random starts and twice the effort, moved 5 of 58 random cases' barriers by over 0.1 eV: one down by 0.4 eV (53%), and four up by 8 to 14%. Another learned potential led DFT to a barrier over 0.1 eV lower in 2 of 27 (by 4 to 5%), and to such a deeper minimum in 1 of 28 (by 7% of its binding). Cells about twice as large moved 10 barriers by 0.05 eV on average (1.5% of their mean, but 45% of the smallest), and their binding energies by up to 7%, though the cases that depend most on the k-mesh weren't among them. In 4 cases VASP, on the same structures, differed by up to 0.02 eV in the barrier (at most 8%) and up to 0.13 eV in the binding energy (29% of that one)."], "members": [{"member": "a 21.8° tilt boundary of pentagons and heptagons", "r²SCAN+rVV10": 9.93, "HSE06+rVV10": 10.46, "rev-vdW-DF2": 9.64, "RPBE": 9.46}, {"member": "a Stone–Wales defect", "r²SCAN+rVV10": 8.46, "HSE06+rVV10": 9.07, "rev-vdW-DF2": 8.21, "RPBE": 8.21}, {"member": "no defect", "note": "The finer k-mesh moved r²SCAN+rVV10's binding energy from 0.71 to 0.92 eV, so it probably depends on the cell's size too.", "r²SCAN+rVV10": 13.24, "HSE06+rVV10": 13.88, "rev-vdW-DF2": 12.62, "RPBE": 12.27}, {"member": "a single C vacancy", "r²SCAN+rVV10": 5.64, "HSE06+rVV10": 5.94, "rev-vdW-DF2": 5.75, "RPBE": 5.79}, {"member": "a single C vacancy whose 3 rim atoms are replaced by N", "r²SCAN+rVV10": 4.54, "HSE06+rVV10": 4.59, "rev-vdW-DF2": 4.36, "RPBE": 4.41}, {"member": "a divacancy", "r²SCAN+rVV10": 4.07, "HSE06+rVV10": 4.24, "rev-vdW-DF2": 4.53, "RPBE": 4.99}, {"member": "a divacancy rebuilt as three pentagons and three heptagons", "r²SCAN+rVV10": 9.02, "HSE06+rVV10": 9.05, "rev-vdW-DF2": 9.07, "RPBE": 9.54}, {"member": "a divacancy whose 4 rim atoms are replaced by N", "note": "In r²SCAN+rVV10 the opening holds the atom 2.7 eV more tightly than the perfect sheet does, so getting away costs more than passing.", "r²SCAN+rVV10": 1.01, "HSE06+rVV10": 0.99, "rev-vdW-DF2": 1.01, "RPBE": 1.12}, {"member": "a divacancy whose 4 rim atoms are replaced by N and O in turn", "note": "In r²SCAN+rVV10 the opening holds the atom 1.8 eV more tightly than the perfect sheet does, so getting away costs more than passing.", "r²SCAN+rVV10": 1.08, "HSE06+rVV10": 1.04, "rev-vdW-DF2": 1.12, "RPBE": 1.27}, {"member": "a divacancy whose 4 rim atoms are replaced by O", "r²SCAN+rVV10": 0.97, "HSE06+rVV10": 0.95, "rev-vdW-DF2": 0.99, "RPBE": 1.1}, {"member": "a divacancy whose 4 rim atoms each carry one H", "r²SCAN+rVV10": 2.04, "HSE06+rVV10": 2.16, "rev-vdW-DF2": 1.9, "RPBE": 1.8}, {"member": "a trivacancy", "r²SCAN+rVV10": 1.77, "HSE06+rVV10": 1.95, "rev-vdW-DF2": 2.13, "RPBE": 2.36}, {"member": "a four-atom hole (one C and its three neighbours)", "note": "In r²SCAN+rVV10 the opening holds the atom 1.7 eV more tightly than the perfect sheet does, so getting away costs more than passing.", "r²SCAN+rVV10": 0.73, "HSE06+rVV10": 0.8, "rev-vdW-DF2": 0.85, "RPBE": 1.04}, {"member": "a four-atom hole (one C and its three neighbours) whose 6 rim atoms each carry one H", "r²SCAN+rVV10": 0.64, "HSE06+rVV10": 0.73, "rev-vdW-DF2": 0.63, "RPBE": 0.66}, {"member": "a six-atom hole (one ring)", "note": "From above the atom relaxes as far as it does from below, so no barrier was found on the way in. What holds it back is the depth of its minimum. In r²SCAN+rVV10 the opening holds the atom 2.2 eV more tightly than the perfect sheet does, so getting away costs more than passing.", "r²SCAN+rVV10": 0.0}, {"member": "a six-atom hole (one ring) whose 6 rim atoms are replaced by N", "note": "From above the atom relaxes as far as it does from below, so no barrier was found on the way in. What holds it back is the depth of its minimum. In r²SCAN+rVV10 the opening holds the atom 3.7 eV more tightly than the perfect sheet does, so getting away costs more than passing.", "r²SCAN+rVV10": 0.0}, {"member": "a six-atom hole (one ring) whose 6 rim atoms are replaced by O", "note": "From above the atom relaxes as far as it does from below, so no barrier was found on the way in. What holds it back is the depth of its minimum. In r²SCAN+rVV10 the opening holds the atom 1.0 eV more tightly than the perfect sheet does, so getting away costs more than passing.", "r²SCAN+rVV10": 0.0}, {"member": "a six-atom hole (one ring) whose 6 rim atoms each carry one F", "note": "In r²SCAN+rVV10 the opening holds the atom 0.8 eV more tightly than the perfect sheet does, so getting away costs more than passing.", "r²SCAN+rVV10": 0.25, "HSE06+rVV10": 0.23, "rev-vdW-DF2": 0.3, "RPBE": 0.38}, {"member": "a six-atom hole (one ring) whose 6 rim atoms each carry one H", "r²SCAN+rVV10": 1.06, "HSE06+rVV10": 1.21, "rev-vdW-DF2": 1.0, "RPBE": 0.91}], "agreement": {"margin": 0.1, "all methods": {"on_each_member's_sign": {"agree": 16, "disagree": 0}, "on_each_pair's_order": {"agree": 106, "disagree": 6, "too_close_to_tell": 8}}, "HSE06+rVV10 against r²SCAN+rVV10": {"on_each_member's_sign": {"agree": 16, "disagree": 0}, "on_each_pair's_order": {"agree": 112, "disagree": 0, "too_close_to_tell": 8}, "mean_difference": 0.178, "mean_absolute_difference_as_percent_of_the_mean_size": 4.7, "mean_absolute_difference_in_changes_between_members_as_percent_of_their_mean_size": 5.5}, "rev-vdW-DF2 against r²SCAN+rVV10": {"on_each_member's_sign": {"agree": 16, "disagree": 0}, "on_each_pair's_order": {"agree": 112, "disagree": 2, "too_close_to_tell": 6}, "mean_difference": -0.0212, "mean_absolute_difference_as_percent_of_the_mean_size": 4.3, "mean_absolute_difference_in_changes_between_members_as_percent_of_their_mean_size": 6.3}, "RPBE against r²SCAN+rVV10": {"on_each_member's_sign": {"agree": 16, "disagree": 0}, "on_each_pair's_order": {"agree": 108, "disagree": 3, "too_close_to_tell": 9}, "mean_difference": 0.0538, "mean_absolute_difference_as_percent_of_the_mean_size": 8.2, "mean_absolute_difference_in_changes_between_members_as_percent_of_their_mean_size": 11.2}}}, {"quantity": "the atom's binding energy in the deepest minimum that was found at the opening with the sheet's atoms in their places, from the free atom (positive where it binds), in eV", "methods_and_checks": ["Plane-wave PAW DFT in our DFT code, on a neutral, free-standing sheet. r²SCAN+rVV10 (in TaS₂ and NbS₂, rev-vdW-DF2) relaxed the minima and paths, which the learned potential PET-MAD-S 1.6 proposed, and the other functionals are single points at its structures. The barriers are unchecked, as we found no measured one for a metal's passage through a known opening. Against related measurements, mostly on supported sheets or bulk crystals, r²SCAN+rVV10 missed two of our marks. Taking a top under the free atom's energy plus 0.3 eV as passable, it gave 4 of 5 reported outcomes (3 of them inferred with DFT's help), but not the only one that was blocked, Au at bilayer silica. For K on graphene it gave a binding 46% (0.46 eV) stronger, and a height just over 7% lower, than those on graphite, against marks of 25% and 7%. It met our marks on 6 bond lengths in graphene's holes (1.2% off on average; 4 are EXAFS fits of N-doped carbon powders) and on adatoms' sites and magnetism (5 of 6 right, but not Co's site). The search can miss a lower path or minimum. A second one, with other random starts and twice the effort, moved 5 of 58 random cases' barriers by over 0.1 eV: one down by 0.4 eV (53%), and four up by 8 to 14%. Another learned potential led DFT to a barrier over 0.1 eV lower in 2 of 27 (by 4 to 5%), and to such a deeper minimum in 1 of 28 (by 7% of its binding). Cells about twice as large moved 10 barriers by 0.05 eV on average (1.5% of their mean, but 45% of the smallest), and their binding energies by up to 7%, though the cases that depend most on the k-mesh weren't among them. In 4 cases VASP, on the same structures, differed by up to 0.02 eV in the barrier (at most 8%) and up to 0.13 eV in the binding energy (29% of that one)."], "members": [{"member": "a 21.8° tilt boundary of pentagons and heptagons", "r²SCAN+rVV10": 1.42, "HSE06+rVV10": 1.34, "rev-vdW-DF2": 1.16, "RPBE": 0.9}, {"member": "a Stone–Wales defect", "r²SCAN+rVV10": 1.33, "HSE06+rVV10": 1.22, "rev-vdW-DF2": 1.13, "RPBE": 0.9}, {"member": "no defect", "note": "The finer k-mesh moved r²SCAN+rVV10's binding energy from 0.71 to 0.92 eV, so it probably depends on the cell's size too.", "r²SCAN+rVV10": 0.92, "HSE06+rVV10": 0.8, "rev-vdW-DF2": 0.71, "RPBE": 0.44}, {"member": "a single C vacancy", "r²SCAN+rVV10": 2.19, "HSE06+rVV10": 2.19, "rev-vdW-DF2": 2.1, "RPBE": 1.87}, {"member": "a single C vacancy whose 3 rim atoms are replaced by N", "r²SCAN+rVV10": 3.39, "HSE06+rVV10": 3.38, "rev-vdW-DF2": 3.14, "RPBE": 2.78}, {"member": "a divacancy", "r²SCAN+rVV10": 2.03, "HSE06+rVV10": 1.95, "rev-vdW-DF2": 1.77, "RPBE": 1.51}, {"member": "a divacancy rebuilt as three pentagons and three heptagons", "r²SCAN+rVV10": 2.21, "HSE06+rVV10": 2.23, "rev-vdW-DF2": 1.91, "RPBE": 1.64}, {"member": "a divacancy whose 4 rim atoms are replaced by N", "r²SCAN+rVV10": 3.61, "HSE06+rVV10": 3.49, "rev-vdW-DF2": 3.29, "RPBE": 2.88}, {"member": "a divacancy whose 4 rim atoms are replaced by N and O in turn", "r²SCAN+rVV10": 2.73, "HSE06+rVV10": 2.63, "rev-vdW-DF2": 2.44, "RPBE": 2.03}, {"member": "a divacancy whose 4 rim atoms are replaced by O", "r²SCAN+rVV10": 1.82, "HSE06+rVV10": 1.71, "rev-vdW-DF2": 1.54, "RPBE": 1.11}, {"member": "a divacancy whose 4 rim atoms each carry one H", "r²SCAN+rVV10": 1.03, "HSE06+rVV10": 0.91, "rev-vdW-DF2": 0.8, "RPBE": 0.52}, {"member": "a trivacancy", "r²SCAN+rVV10": 2.42, "HSE06+rVV10": 2.44, "rev-vdW-DF2": 2.39, "RPBE": 2.07}, {"member": "a four-atom hole (one C and its three neighbours)", "r²SCAN+rVV10": 2.65, "HSE06+rVV10": 2.61, "rev-vdW-DF2": 2.35, "RPBE": 2.06}, {"member": "a four-atom hole (one C and its three neighbours) whose 6 rim atoms each carry one H", "r²SCAN+rVV10": 1.41, "HSE06+rVV10": 1.35, "rev-vdW-DF2": 1.32, "RPBE": 1.05}, {"member": "a six-atom hole (one ring)", "r²SCAN+rVV10": 3.13, "HSE06+rVV10": 3.13, "rev-vdW-DF2": 3.45, "RPBE": 3.09}, {"member": "a six-atom hole (one ring) whose 6 rim atoms are replaced by N", "r²SCAN+rVV10": 4.59, "HSE06+rVV10": 4.37, "rev-vdW-DF2": 4.39, "RPBE": 4.11}, {"member": "a six-atom hole (one ring) whose 6 rim atoms are replaced by O", "r²SCAN+rVV10": 1.88, "HSE06+rVV10": 1.69, "rev-vdW-DF2": 1.73, "RPBE": 1.45}, {"member": "a six-atom hole (one ring) whose 6 rim atoms each carry one F", "r²SCAN+rVV10": 1.72, "HSE06+rVV10": 1.46, "rev-vdW-DF2": 1.46, "RPBE": 1.04}, {"member": "a six-atom hole (one ring) whose 6 rim atoms each carry one H", "r²SCAN+rVV10": 0.78, "HSE06+rVV10": 0.62, "rev-vdW-DF2": 0.63, "RPBE": 0.38}], "agreement": {"margin": 0.1, "all methods": {"on_each_member's_sign": {"agree": 19, "disagree": 0}, "on_each_pair's_order": {"agree": 154, "disagree": 2, "too_close_to_tell": 15}}, "HSE06+rVV10 against r²SCAN+rVV10": {"on_each_member's_sign": {"agree": 19, "disagree": 0}, "on_each_pair's_order": {"agree": 164, "disagree": 0, "too_close_to_tell": 7}, "mean_difference": -0.0916, "mean_absolute_difference_as_percent_of_the_mean_size": 4.4, "mean_absolute_difference_in_changes_between_members_as_percent_of_their_mean_size": 8.0}, "rev-vdW-DF2 against r²SCAN+rVV10": {"on_each_member's_sign": {"agree": 19, "disagree": 0}, "on_each_pair's_order": {"agree": 157, "disagree": 2, "too_close_to_tell": 12}, "mean_difference": -0.187, "mean_absolute_difference_as_percent_of_the_mean_size": 10.2, "mean_absolute_difference_in_changes_between_members_as_percent_of_their_mean_size": 12.3}, "RPBE against r²SCAN+rVV10": {"on_each_member's_sign": {"agree": 19, "disagree": 0}, "on_each_pair's_order": {"agree": 154, "disagree": 2, "too_close_to_tell": 15}, "mean_difference": -0.496, "mean_absolute_difference_as_percent_of_the_mean_size": 22.9, "mean_absolute_difference_in_changes_between_members_as_percent_of_their_mean_size": 16.3}}}]}